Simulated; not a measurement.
{"formula": "V2Pd6Zn", "space_group": "Fmmm", "property": "electric field gradients and quadrupole couplings", "method": {"name": "r²SCAN", "program": "our DFT code", "known_error": "In our tests on 74 crystals, none a known magnet or with a U, 83 quadrupole couplings lay typically 10% from the measured ones, but small ones can be far off, and in four salts with nearly degenerate d orbitals Fe's Mössbauer splittings were mostly 1.6 to 3 times too large."}, "notes": ["The gradients are for atoms at rest. Vzz is the tensor's principal value of largest size. A coupling is the size of eQVzz/h, for the isotope's tabulated quadrupole moment Q (Stone, IAEA, INDC(NDS)-0833, 2021). A site's number counts its element's sites in the structure's order.", "The gradients are those of the magnetic state, whose order, uneven filling of the orbitals or slight distortion can give a site a gradient or an asymmetry that the structure's symmetry forbids. Where it makes a site's atoms differ, the largest is given. An NQR line leaves out the hyperfine field of that order, which would split it."], "caution": "Some of these results are doubtful; see the notes after them.", "structure": {"cell": {"a": 4.469, "b": 8.783, "c": 13.409}, "sites": [["V", "8i", 0, 0, 0.3368], ["Pd", "8h", 0, 0.3427, 0], ["Pd", "16m", 0, 0.1556, 0.169], ["Zn", "4a", 0, 0, 0]], "relaxed_in": "r²SCAN", "starting_structure": "a calculated one from the Alexandria database"}, "values": {"sites": {"V": {"Vzz_1e21_V_per_m2": -1.58, "asymmetry": 0.45, "Vzz_axis": "along b", "isotope": "51V", "quadrupole_coupling_size_MHz": 1.98, "highest_NQR_line_MHz": 0.416}, "Pd1": {"Vzz_1e21_V_per_m2": 5.1, "asymmetry": 0.05, "isotope": "105Pd", "quadrupole_coupling_size_MHz": 81.4, "highest_NQR_line_MHz": 24.4}, "Pd2": {"Vzz_1e21_V_per_m2": -4.62, "asymmetry": 0.49, "isotope": "105Pd", "quadrupole_coupling_size_MHz": 73.7, "highest_NQR_line_MHz": 21.2}, "Zn": {"Vzz_1e21_V_per_m2": 1.24, "asymmetry": 0.78, "isotope": "67Zn", "quadrupole_coupling_size_MHz": 3.65, "highest_NQR_line_MHz": 1.0}}}, "ground_state": {"method": "r²SCAN", "program": "our DFT code", "energy_above_hull_meV_per_atom": 99, "magnetic_order": "antiferromagnetic"}, "notes_on_the_results": {"notes": ["By Löwdin's projections, V's d orbitals hold 3.72 electrons, and dxy + dx²−y² − (dxz + dyz)/2 − dz² is −0.17, with z along the axis of Vzz. These counts move charge from anions to cations, so they compare only between sites with like neighbours, and to about 0.03 electron. A positive imbalance makes Vzz more positive, but uneven p orbitals, which aren't counted, often outweigh it.", "The gradient at Pd1 and Pd2 is what is left of large parts that cancel. In our repeats of gradients over 0.3 × 10²¹ V/m² that passed our other checks, our DFT code's and VASP's sizes differed by over a quarter at 3 of 36 sites of Pd and 12 of 55 of Pt.", "At Pd1, Pd2 and Zn, a coarser mesh of k-points may change the gradient by up to a quarter, or by 0.04 × 10²¹ V/m² where it is small.", "The remaining notes are on the crystal's structure and ground state.", "Only some starts reach its moments, and DFT often gives such a metal moments that the real one lacks, so this one's may not be real."]}, "run_times": {"this_property": ["Our DFT code, r²SCAN single point with electric field gradients, 2 runs (18 atoms, spin-polarised): 46 s (324 k-points) and 3.2 min (750 k-points) on 16 vCPUs.", "Our DFT code, r²SCAN single point (18 atoms, 384 k-points, spin-polarised): 2.1 min on 16 vCPUs (Intel Xeon).", "Together these used 97 vCPU-minutes."]}}